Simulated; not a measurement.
{"formula": "Y3PtAl3", "space_group": "C2/m", "property": "electric field gradients and quadrupole couplings", "method": {"name": "r²SCAN", "program": "dft", "known_error": "These runs use's own PAW data, which differ from the ground state's."}, "notes": ["The gradients are for atoms at rest. Vzz is the tensor's principal value of largest size. A coupling is the size of eQVzz/h, for the isotope's tabulated quadrupole moment Q (Stone, IAEA, INDC(NDS)-0833, 2021). A site's number counts its element's sites in the structure's order.", "Spin–orbit coupling is left out, which can move the gradients at and beside Pt. In our tests it moved some heavy elements' by next to nothing, and Bi's in Bi₂Se₃ by over half.", "We haven't compared a gradient at Pt with measurement, so the known error doesn't cover it."], "caution": "Some of these results are doubtful; see the notes after them.", "structure": {"cell": {"a": 10.872, "b": 4.371, "c": 14.455, "beta": 109.38}, "sites": [["Y", "4i", 0.0217, 0, 0.382], ["Y", "4i", 0.1055, 0, 0.9222], ["Y", "4i", 0.2393, 0, 0.2351], ["Pt", "4i", 0.2543, 0, 0.6127], ["Al", "4i", 0.3428, 0, 0.4645], ["Al", "4i", 0.3943, 0, 0.9235], ["Al", "4i", 0.4651, 0, 0.7648]], "relaxed_in": "r²SCAN", "starting_structure": "a calculated one from the Alexandria database"}, "values": {"sites": {"Y1": {"Vzz_1e21_V_per_m2": -5.27, "asymmetry": 0.12}, "Y2": {"Vzz_1e21_V_per_m2": -2.29, "asymmetry": 0.92}, "Y3": {"Vzz_1e21_V_per_m2": -1.71, "asymmetry": 0.3}, "Pt": {"Vzz_1e21_V_per_m2": 18.5, "asymmetry": 0.26, "Vzz_axis": "towards a neighbouring Al"}, "Al1": {"Vzz_1e21_V_per_m2": -2.38, "asymmetry": 0.86, "isotope": "27Al", "quadrupole_coupling_size_MHz": 8.44, "highest_NQR_line_MHz": 2.28}, "Al2": {"Vzz_1e21_V_per_m2": 0.69, "asymmetry": 0.53, "isotope": "27Al", "quadrupole_coupling_size_MHz": 2.45, "highest_NQR_line_MHz": 0.702}, "Al3": {"Vzz_1e21_V_per_m2": 0.66, "asymmetry": 0.91, "isotope": "27Al", "quadrupole_coupling_size_MHz": 2.33, "highest_NQR_line_MHz": 0.627}}}, "ground_state": {"method": "r²SCAN", "program": "dft", "energy_above_hull_meV_per_atom": 35, "magnetic_order": "none"}, "notes_on_the_results": {"notes": ["By Löwdin's projections in the DFT code, Pt's d orbitals hold 8.99 electrons, and dxy + dx²−y² − (dxz + dyz)/2 − dz² is −0.03, with z along the axis of Vzz. These counts move charge from anions to cations, so they compare only between sites with like neighbours, and to about 0.03 electron. A positive imbalance makes Vzz more positive, but uneven p orbitals, which aren't counted, often outweigh it.", "The gradient at Pt is what is left of large parts that cancel.", "At Y1, Y2, Y3, Al1, Al2 and Al3, a coarser mesh of k-points may change the gradient by up to a quarter, or by 0.04 × 10²¹ V/m² where it is small.", "Where the asymmetry is near 1, Vzz's sign and axis say little."]}, "run_times": {"this_property": ["r²SCAN single point with electric field gradients (14 atoms, 720 k-points): 5.0 min on 4 vCPUs (Intel Xeon).", "r²SCAN single point with electric field gradients on a coarser k-mesh as a check (14 atoms, 288 k-points): 35 s on 4 vCPUs (Intel Xeon).", "r²SCAN single point (14 atoms, 288 k-points): 18 s on 16 vCPUs (AMD EPYC).", "Together these used 27 vCPU-minutes."]}}